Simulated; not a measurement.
{"molecule": "Re(OMe)", "what": "How methoxorhenium ionises, takes up an electron and breaks into ions, in the gas", "formula": "CH3ORe", "ligands": {"OMe": "methoxo"}, "about": "Each species is calculated as one molecule in vacuum, in its lowest form found. Molecules are chosen to fill series, and some have never been made.", "series": ["The ions of M(OMe), in the gas", "The ions of ReX, in the gas", "The ions of ReOₙ(OMe), in the gas", "Ions by the loss of OMe from M(OMe), in the gas", "Ions by the loss of X from ReX, in the gas", "Ions by the loss of OMe from ReOₙ(OMe), in the gas"], "method": {"program": "PySCF 2.15.1, with density fitting. Our own code converges most of its orbitals, by direct minimisation, moves the atoms, and does some of its sums in a faster order.", "structures": "Relaxed in ωB97X-D3(BJ) and def2-TZVP (def2-SVP on C and H past 12 atoms), with core potentials beyond Kr, and with diffuse s and p functions for an anion. Differences of its forces gave the harmonic vibrations. Hirshfeld's charges and spins rest on spherical, spin-restricted Hartree–Fock atoms in their ground configurations, with fractional fillings.", "search": "A neutral's shapes, conformers and spins were searched with the learned potential OrbMol-v2, and then with DFT. Each ion was relaxed in its likely spins, first in def2-SVP, from the neutral's structure, from forms that the potential proposed and, with up to 8 atoms, from stretched and bent ones. It's the lowest form that any start reached, even if its bonds changed. Other isomers weren't searched for, and may lie lower.", "energies": "Differences of single points on those structures, with all electrons and scalar relativity (X2C), in x2c-TZVPPall with diffuse s, p and d functions (on H, x2c-TZVPall with a diffuse s). Each electronic state is the lowest found in ωB97X-D3(BJ), and the other methods start from it. Open shells are unrestricted, and so is a singlet where that was found to lower it. The main method is ωB97M-V, whose VV10 term is added after convergence, and B2GP-PLYP is a double hybrid. Each species has the spin that is lowest in ωB97M-V, unless all three other functionals put another lower. PBE0, and r²SCAN more so, tend to spread a hole or an extra electron too widely, which makes such ions too stable. An anion counts only if it holds its electron, in ωB97M-V and at its own structure, since the energy of one that doesn't depends on the basis.", "CCSD(T)": "On BHandHLYP's determinant of the same state, in x2c-QZVPPall with diffuse s to f functions (on H, x2c-TZVPPall with diffuse s and p). The empty orbitals are cut to the natural ones with fillings over about 10⁻⁴, and MP2 adds the rest. The valence is correlated, with the outer core of groups 1 to 12 and the filled d shell of groups 13 and 14. It isn't extrapolated to a complete basis.", "shared_terms": "Every method's value includes the same spin–orbit shift, from two-component X2C with Boettger's screening, in a split-valence basis, with 30% exact and 70% non-collinear Slater exchange, whose spin part is scaled where a transition metal's spin would otherwise change. In tests that scaling itself lowered a state by up to 0.14 eV (2% of an ionisation energy), and which states had it isn't recorded. The shift can also miss much of a degenerate level's lowering, which matters most in small radicals of heavy metals. Adiabatic values and thresholds are for 0 K, with the same unscaled zero-point energies. Vertical ones have none. An affinity is positive where the anion lies below the neutral.", "neutrals_whose_search_was_refined_in_PBE0-D3(BJ)_in_dft": ["OCH3"]}, "checks_against_measurements": ["On 24 measured vertical ionisation energies of transition metals' compounds (d⁰ and d¹⁰ halides and oxides, metallocenes and two carbonyls), ωB97M-V is off by a mean of 0.22 eV (2.3%), which passes the limit of 5% that was set beforehand, as do its trends. It had no case like this one, so this counts as unchecked.", "On 23 measured adiabatic ionisation energies of transition metals' compounds (small oxides, carbonyls, Cp compounds and three monofluorides), ωB97M-V is off by a mean of 0.22 eV (2.9%), which passes the limit of 5% that was set beforehand, as do its trends. It had no case like this one, so this counts as unchecked.", "On 36 measured adiabatic electron affinities of transition metals' compounds (mostly oxides and carbonyls, with only two halides), ωB97M-V is off by a mean of 0.20 eV (9.8%), which passes the limit of 12% that was set beforehand, as do its trends. It had no case like this one, so this counts as unchecked.", "On 14 measured vertical detachment energies (two thirds of them of metal halides' closed-shell anions), ωB97M-V is off by a mean of 0.13 eV (2.7%), but that is too few to judge. It gave no value for 1 more. Its mean signed error is -2.0%, and its largest is 0.22 eV. Its differences between related molecules are 17% off, and 5 of the 5 that are clearly not zero have the right sign. The other methods' mean errors are PBE0-D3(BJ) 11.1% on 14, r²SCAN-D4 15.0% on 14, B2GP-PLYP-D3(BJ) 5.4% on 14, CCSD(T) 1.2% on 14.", "On 16 measured thresholds of dissociative ionisation (of halomethanes, three hydrides and three carbonyls), ωB97M-V is off by a mean of 0.25 eV (2.1%), which passes the limit of 3% that was set beforehand, as do its trends. It had no case like this one, so this counts as unchecked.", "Vertical affinities and the other thresholds have no check of their own."], "check_of_the_search": "120 of these molecules, of up to 25 atoms, were drawn at random and calculated again from other starts, with twice the search. Of 63 main-group ones, 59 kept their ionisation energies and adiabatic affinity within 0.05 eV (about 0.5% of an ionisation energy), and in 1 a value changed by over 0.2 eV or only one search found the ion. Of 57 with a transition metal, 54 kept their ionisation energies and adiabatic affinity within 0.05 eV (about 0.5% of an ionisation energy), and in none a value changed by over 0.2 eV or only one search found the ion.", "check_in_a_second_code": "Psi4 1.11 repeated ωB97M-V's single points for 56 small molecules drawn at random, from its own first guess and with no search for the electronic state. Of 99 adiabatic ionisation energies and affinities, 88 agree within 0.02 eV (about 0.2% of an ionisation energy, or 1% of an affinity), and 9 differ by over 0.1 eV. In 8 of those Psi4's total energies are the higher, as they would be if it stopped in a higher state. The median difference is 0.3 meV. ", "doubts": ["Some of these results are doubtful; see the notes after them."], "ionisation": {"vertical_ionisation_energy": {"eV": {"ωB97M-V": 7.51, "PBE0-D3(BJ)": 7.1, "r²SCAN-D4": 6.99, "B2GP-PLYP-D3(BJ)": 7.33, "CCSD(T)": 7.33}, "agreement": "They agree on its sign, and span 0.52 eV (7% of ωB97M-V's).", "of_which_eV": {"spin–orbit": 0.06}}, "adiabatic_ionisation_energy": {"eV": {"ωB97M-V": 7.44, "PBE0-D3(BJ)": 7.05, "r²SCAN-D4": 6.94, "B2GP-PLYP-D3(BJ)": 7.26, "CCSD(T)": 7.29}, "agreement": "They agree on its sign, and span 0.50 eV (7% of ωB97M-V's).", "of_which_eV": {"zero-point": 0.0, "spin–orbit": 0.05}}, "the_ion's_relaxation_from_the_neutral's_structure_in_ωB97M-V_eV": -0.06, "the_orbital_that_is_emptied_in_ωB97M-V": {"percent_on": {"Re 6s": 80, "Re 5d": 17}, "rms_radius_Å": 1.8, "without_that_electron_it_is_a": "sextet"}}, "attachment": {"vertical_electron_affinity": {"eV": {"ωB97M-V": 0.6, "PBE0-D3(BJ)": 0.67, "r²SCAN-D4": 0.69, "B2GP-PLYP-D3(BJ)": 0.57, "CCSD(T)": 0.72}, "agreement": "They agree on its sign, and span 0.15 eV (25% of ωB97M-V's).", "of_which_eV": {"spin–orbit": -0.02}}, "adiabatic_electron_affinity": {"eV": {"ωB97M-V": 0.91, "PBE0-D3(BJ)": 0.91, "r²SCAN-D4": 0.92, "B2GP-PLYP-D3(BJ)": 0.84, "CCSD(T)": 1.04}, "agreement": "They agree on its sign, and span 0.20 eV (22% of ωB97M-V's).", "of_which_eV": {"zero-point": 0.05, "spin–orbit": -0.08}}, "anion's_vertical_detachment_energy": {"eV": {"ωB97M-V": 1.08, "PBE0-D3(BJ)": 1.11, "r²SCAN-D4": 1.11, "B2GP-PLYP-D3(BJ)": 1.07, "CCSD(T)": 1.19}, "agreement": "They agree on its sign, and span 0.12 eV (11% of ωB97M-V's).", "of_which_eV": {"spin–orbit": -0.29}}, "the_ion's_relaxation_from_the_neutral's_structure_in_ωB97M-V_eV": -0.31, "the_extra_electron's_orbital_in_the_relaxed_anion_in_ωB97M-V": {"percent_on": {"Re 5d": 35, "Re 6s": 24, "O 2p": 14, "beyond the free atoms' filled and partly filled shells": 22}, "rms_radius_Å": 2.0, "without_that_electron_it_is_a": "quintet"}}, "breaking": {"a_threshold_is": "The least energy that an electron has to bring, for two parts at rest in their lowest forms. An ion can appear later than that, since no barrier or rate of breaking is calculated, and attachment happens only at the molecule's resonances, which aren't calculated either. A negative threshold means that the step gives out energy. To break a bond into neutrals or an ion pair, an electron usually has to excite the molecule first, which can take several eV more than the energy given. Only the breaks that are listed were calculated, and another, such as one within a ligand or the loss of H2 or HX, may need less.", "breaks": [{"parts": [{"species": "Re", "name": "rhenium atom", "spins": {"Re": "sextet", "Re⁺": "septet"}, "in_ωB97M-V_eV": {"adiabatic ionisation energy": 7.96}, "notes": ["No form of Re⁻ was found that holds its electron and lies less than 1 eV above Re, in ωB97X-D3(BJ) and without zero-point energy."]}, {"species": "OCH3", "name": "methoxy radical", "spins": {"OCH3": "doublet", "OCH3⁺": "singlet", "OCH3⁻": "singlet"}, "in_ωB97M-V_eV": {"adiabatic ionisation energy, to OCH3⁺ (rearranged)": 7.17, "adiabatic electron affinity": 1.46}, "notes": ["OCH3⁺ has 1 stretched or broken C–H bond (1.89 Å) and 1 new O–H contact at a bonding distance (0.98 Å).", "In the search's def2-SVP, the lowest form with the neutral's bonds is a triplet 3.5 eV higher, which may not be a minimum."]}], "thresholds": [{"bond dissociation energy at 0 K": "Re(OMe) → Re + OCH3", "eV": {"ωB97M-V": 2.74, "PBE0-D3(BJ)": 2.8, "r²SCAN-D4": 2.98, "B2GP-PLYP-D3(BJ)": 2.88, "CCSD(T)": 2.72}, "agreement": "They agree on its sign, and span 0.26 eV (9% of ωB97M-V's).", "of_which_eV": {"zero-point": -0.12, "spin–orbit": 0.13}}, {"dissociative ionisation": "e⁻ + Re(OMe) → Re⁺ + OCH3 + 2 e⁻", "eV": {"ωB97M-V": 10.71, "PBE0-D3(BJ)": 10.3, "r²SCAN-D4": 10.34, "B2GP-PLYP-D3(BJ)": 10.72, "CCSD(T)": 10.43}, "agreement": "They agree on its sign, and span 0.42 eV (4% of ωB97M-V's).", "of_which_eV": {"zero-point": -0.12, "spin–orbit": 0.16}, "dissociation_energy_of_Re(OMe)⁺_into_these_in_ωB97M-V_eV": 3.27}, {"dissociative ionisation": "e⁻ + Re(OMe) → Re + OCH3⁺ (rearranged) + 2 e⁻", "eV": {"ωB97M-V": 9.92, "PBE0-D3(BJ)": 10.16, "r²SCAN-D4": 10.42, "B2GP-PLYP-D3(BJ)": 10.05, "CCSD(T)": 9.86}, "agreement": "They agree on its sign, and span 0.56 eV (6% of ωB97M-V's).", "of_which_eV": {"zero-point": -0.01, "spin–orbit": 0.13}, "dissociation_energy_of_Re(OMe)⁺_into_these_in_ωB97M-V_eV": 2.48}, {"dissociative attachment": "e⁻ + Re(OMe) → Re + OCH3⁻", "eV": {"ωB97M-V": 1.28, "PBE0-D3(BJ)": 1.42, "r²SCAN-D4": 1.59, "B2GP-PLYP-D3(BJ)": 1.38, "CCSD(T)": 1.18}, "agreement": "They agree on its sign, and span 0.41 eV (32% of ωB97M-V's).", "of_which_eV": {"zero-point": -0.15, "spin–orbit": 0.13}, "dissociation_energy_of_Re(OMe)⁻_into_these_in_ωB97M-V_eV": 2.19}, {"ion pair": "e⁻ + Re(OMe) → Re⁺ + OCH3⁻ + e⁻", "eV": {"ωB97M-V": 9.25, "PBE0-D3(BJ)": 8.93, "r²SCAN-D4": 8.95, "B2GP-PLYP-D3(BJ)": 9.22, "CCSD(T)": 8.89}, "agreement": "They agree on its sign, and span 0.36 eV (4% of ωB97M-V's).", "of_which_eV": {"zero-point": -0.15, "spin–orbit": 0.16}}]}], "notes": ["In ωB97M-V the lowest dissociative ionisation here is e⁻ + Re(OMe) → Re + OCH3⁺ (rearranged) + 2 e⁻, at 9.92 eV. Another is lower in r²SCAN-D4.", "Of the thresholds given, the lowest whose ion keeps its own bonds is e⁻ + Re(OMe) → Re⁺ + OCH3 + 2 e⁻, at 10.71 eV."]}, "structures": [{"species": "Re(OMe)", "spin": "quintet", "⟨S²⟩_in_ωB97M-V": 6.05, "spins_relaxed": ["singlet", "triplet", "quintet", "septet"], "starts_relaxed": {"by the learned potential": 88, "by DFT": 20}, "in_ωB97X-D3(BJ)": {"parts": [{"part": "Re", "count": 1, "Hirshfeld_charge_e": 0.14, "Hirshfeld_spin": 3.8}, {"part": "OMe", "count": 1, "distances_Å": {"Re–O": 1.859}, "Hirshfeld_charge_e": -0.14, "Hirshfeld_spin": 0.2}], "zero_point_energy_eV": 1.125, "harmonic_wavenumbers_cm⁻¹": "87 200 631 1101 1168 1189 1478 1500 1504 3042 3115 3128", "atoms_Å": "Re 0.000 0.000 0.000; C 0.449 1.349 -2.552; O 0.948 0.521 -1.511; H 0.175 2.339 -2.176; H 1.248 1.460 -3.289; H -0.421 0.897 -3.038"}}, {"species": "Re(OMe)⁺", "spin": "sextet", "⟨S²⟩_in_ωB97M-V": 8.76, "spins_relaxed": ["doublet", "quartet", "sextet"], "starts_relaxed": {"by the learned potential": 42, "by DFT": 8}, "in_ωB97X-D3(BJ)": {"parts": [{"part": "Re", "count": 1, "Hirshfeld_charge_e": 0.94, "Hirshfeld_spin": 4.67}, {"part": "OMe", "count": 1, "distances_Å": {"Re–O": 1.819}, "Hirshfeld_charge_e": 0.06, "Hirshfeld_spin": 0.33}], "zero_point_energy_eV": 1.127, "harmonic_wavenumbers_cm⁻¹": "59 171 646 1059 1160 1176 1478 1486 1494 3081 3177 3193", "atoms_Å": "Re 0.000 0.000 0.000; C 0.457 1.348 -2.639; O 0.858 0.531 -1.513; H 0.215 2.354 -2.295; H 1.317 1.376 -3.306; H -0.394 0.888 -3.143"}}, {"species": "Re(OMe)⁻", "spin": "sextet", "⟨S²⟩_in_ωB97M-V": 8.78, "spins_relaxed": ["doublet", "quartet", "sextet"], "starts_relaxed": {"by the learned potential": 32, "by DFT": 7}, "in_ωB97X-D3(BJ)": {"parts": [{"part": "Re", "count": 1, "Hirshfeld_charge_e": -0.54, "Hirshfeld_spin": 4.81}, {"part": "OMe", "count": 1, "distances_Å": {"Re–O": 2.045}, "Hirshfeld_charge_e": -0.46, "Hirshfeld_spin": 0.19}], "zero_point_energy_eV": 1.076, "harmonic_wavenumbers_cm⁻¹": "32 141 391 1136 1172 1186 1471 1493 1499 2925 2954 2958", "atoms_Å": "Re 0.000 0.000 0.000; C 0.483 1.469 -2.697; O 0.947 0.623 -1.702; H 0.194 2.464 -2.314; H 1.264 1.635 -3.461; H -0.399 1.065 -3.224"}}], "notes_on_the_results": {"doubts": ["ωB97M-V is 0.36 eV from CCSD(T) for e⁻ + Re(OMe) → Re⁺ + OCH3⁻ + e⁻, so the main value is unsure."]}, "run_times": ["search over shapes, conformers and spins, with the learned potential OrbMol-v2 (6 atoms): 22 s on 4 vCPUs (AMD EPYC).", "ωB97X-D3(BJ) relaxations of a neutral species, with its vibrations, and its single points in four functionals and with spin–orbit coupling, and its ions at that structure, its Hartree–Fock orbitals and its dipole in small fields, in PySCF, 3 runs (1 to 6 atoms): 64 to 693 s each on 4 vCPUs (AMD EPYC).", "CCSD(T) in a quadruple-zeta basis, in PySCF, 6 runs (6 atoms): 192 to 565 s each on 8 vCPUs (AMD EPYC).", "search over the ions' shapes, conformers and spins, with the learned potential OrbMol-v2, 2 runs (5 to 6 atoms): 34 to 41 s each on 4 vCPUs (AMD EPYC).", "ωB97X-D3(BJ) relaxations of a cation, with its vibrations, and its single points in four functionals and with spin–orbit coupling, in PySCF, 3 runs (1 to 6 atoms): 45 to 480 s each on 4 vCPUs (AMD EPYC).", "ωB97X-D3(BJ) relaxations of an anion, with its vibrations, and its single points in four functionals and with spin–orbit coupling, in PySCF, 2 runs (5 to 6 atoms): 70 to 700 s each on 4 vCPUs (AMD EPYC).", "CCSD(T) in a quadruple-zeta basis, in PySCF, 5 runs (1 to 5 atoms): 11 to 49 s each on 4 vCPUs (AMD EPYC).", "ωB97X-D3(BJ) relaxations of an anion, in PySCF (1 atoms): 19 s on 4 vCPUs (AMD EPYC)."]}